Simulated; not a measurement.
{"formula": "Ba3InBi3", "space_group": "Cmce", "property": "band gap under pressure", "method": {"name": "r²SCAN+rVV10, from cells of slightly less and more volume with the shape and atoms relaxed, at 0 K", "program": "dft", "known_error": "In our tests of r²SCAN on nine mostly stiff crystals without moments, the gap's dE/d ln V was on average 1.0 eV from the measured one and its dE/dP 7 meV per GPa, though a soft crystal's error per GPa can be many times that."}, "notes": ["The remaining notes are on the crystal's structure and ground state.", "The ground state's band edges weren't searched for again with spin–orbit coupling, so its gap with that may be too wide. The ground state's two gaps alone don't show whether spin–orbit coupling has inverted the bands.", "Without spin–orbit coupling, the gap in r²SCAN+rVV10 of a compound of Pb, Bi or Po can be far wider than the real one, as it is in PbTe and Bi₂Te₃.", "With spin–orbit coupling a gap in r²SCAN+rVV10 is usually too narrow, unless the bands are inverted, so it needn't be nearer the real one than the gap without."], "caution": "Some of these results are doubtful; see the notes after them.", "values": {"gap_slope_with_pressure_meV_per_GPa": -46.7, "gap_slope_with_log_volume_eV": 1.41, "least_direct_gap_slope_with_log_volume_eV": 1.41, "hydrostatic_bulk_modulus_GPa": 30.2}, "structure": {"cell": {"a": 21.884, "b": 7.394, "c": 14.504}, "sites": [["Ba", "8f", 0, 0.195, 0.1431], ["Ba", "16g", 0.1749, 0.2007, 0.8719], ["In", "8d", 0.4126, 0, 0], ["Bi", "8f", 0, 0.2164, 0.3893], ["Bi", "16g", 0.1622, 0.2173, 0.6256]], "relaxed_in": "r²SCAN+rVV10", "starting_structure": "a calculated one from the Alexandria database"}, "ground_state": {"method": "r²SCAN+rVV10", "program": "dft", "energy_above_hull_meV_per_atom": 5, "band_gap_eV": 0.27, "band_gap_with_spin_orbit_eV": 0.1, "magnetic_order": "none"}, "notes_on_the_results": {"notes": ["With 1% less and more volume (steps of 0.01 in ln V), and the shape and atoms relaxed, the pressure changes by +0.31 and −0.29 GPa, which is a bulk modulus of 30.2 GPa. Each 1% of volume changes a by 0.36%, b by 0.33% and c by 0.30%.", "The r²SCAN+rVV10 gap changes by −14 meV when squeezed and by +14 meV when stretched, so dE/d ln V is 1.41 eV and dE/dP is −46.7 meV per GPa.", "The gap stays direct, so the least direct gap has nearly the same slope.", "Spin–orbit coupling more than halves the gap in r²SCAN+rVV10, so these values, which leave it out, may be far off.", "The remaining notes are on the crystal's structure and ground state.", "The crystal lies 5 meV per atom above another structure of this formula, one built by analogy with a form of Ba₃InAs₃, in space group Pnma."]}, "run_times": {"this_property": ["r²SCAN+rVV10 relaxation in a fixed cell, 6 runs (28 atoms, 45 k-points): from 18 s (1 step) to 76 s (4 steps) on 16 vCPUs, summing to 4.2 min.", "r²SCAN+rVV10 single point with band energies, 2 runs (28 atoms, 24 k-points, bands at 28 k-points): 25 to 42 s each on 16 vCPUs.", "Together these used 86 vCPU-minutes."]}}